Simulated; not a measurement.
{"formula": "VWN", "space_group": "P4/nmm", "property": "Bader charges", "method": {"name": "r²SCAN, with Bader's analysis of the density", "program": "our DFT code", "known_error": "In our tests on over 100 crystals, our DFT code's and VASP's mean charges of an element differed by 0.01 e in the median, and by about 0.3 e at most, in perchlorates, where our DFT code's match a calculation with all the electrons."}, "notes": ["A Bader charge is not an oxidation state: in a salt it's usually smaller, and in an alloy it also counts how the atoms share the space.", "Our own script averages the atoms' charges, and gives any maximum of the density on a bond between two like atoms of a non-metal or metalloid to those atoms.", "Electrons between the atoms, as in an electride, count as an atom's unless the density has a maximum there.", "The values leave out spin–orbit coupling."], "values": {"mean_charges_e": {"V": 1.46, "W": 0.15, "N": -1.61}, "mean_basin_volumes_Å3": {"V": 8.1, "W": 15.7, "N": 9.5}}, "structure": {"origin_choice": 2, "cell": {"a": 2.899, "c": 7.923}, "sites": [["V", "2c", 0.25, 0.25, 0.1472], ["W", "2c", 0.25, 0.25, 0.6193], ["N", "2c", 0.25, 0.25, 0.8789]], "relaxed_in": "r²SCAN", "starting_structure": "a calculated one from the Alexandria database"}, "ground_state": {"method": "r²SCAN", "program": "our DFT code", "energy_above_hull_meV_per_atom": 192, "magnetic_order": "none"}, "run_times": {"this_property": ["Our DFT code, r²SCAN single point with Bader charges (6 atoms, 1,296 k-points): 29 s on 4 vCPUs (Intel Xeon)."]}}